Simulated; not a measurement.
{"formula": "Ca2Au3Ga", "space_group": "Fmmm", "property": "plasma frequency and Fermi velocity", "method": {"name": "r²SCAN", "program": "The DFT code and BoltzTraP2 26.3.1", "known_error": "In our tests on 28 metals, its plasma frequencies missed the measured ones by 13% in the median and were mostly too high, most of all in the magnets Fe and FeSn, at 1.7 and 2.6 times the measured."}, "notes": ["BoltzTraP2 interpolated the bands from 7406 irreducible k-points. The sums over the Fermi surface are at 300 K, without spin–orbit coupling. The plasma frequency is Drude's, unscreened. All electrons are taken to have one mean free path λ, which isn't calculated. Correlations that make electrons heavier are left out."], "caution": "The crystal's structure or ground state is in some doubt; see the notes after the results.", "structure": {"cell": {"a": 7.228, "b": 9.239, "c": 15.889}, "sites": [["Ca", "8f", 0.25, 0.25, 0.25], ["Ca", "8g", 0.2416, 0, 0], ["Au", "8i", 0, 0, 0.1731], ["Au", "16m", 0, 0.2383, 0.4131], ["Ga", "8i", 0, 0, 0.3331]], "relaxed_in": "r²SCAN", "starting_structure": "a calculated one from the Alexandria database"}, "values": {"plasma_frequency_eV": 4.99, "rms_fermi_velocity_1e5_m_per_s": 6.68, "resistivity_times_mean_free_path_1e-16_ohm_m2": 15.1, "lowest_plasma_frequency_eV": 4.93, "highest_plasma_frequency_eV": 5.05, "resistivity_times_mean_free_path_along_best_axis_1e-16_ohm_m2": 13.8, "resistivity_times_mean_free_path_along_worst_axis_1e-16_ohm_m2": 17.4}, "ground_state": {"method": "r²SCAN", "program": "dft", "energy_above_hull_meV_per_atom": 26, "magnetic_order": "none"}, "notes_on_the_results": {"notes": ["The plasma frequency is 5.05 eV along b, 4.98 along c and 4.93 along a, with a root mean square of 4.99. On their own k-mesh, these sums have 0.47 states per eV and atom at the Fermi level.", "The resistivity times λ is 13.8 × 10⁻¹⁶ Ω m² along c, 14.5 along b and 17.4 along a, with a harmonic mean of 15.1.", "The remaining notes are on the crystal's structure and ground state.", "Another structure of this formula, one built by analogy with a form of Ca₂Au₃Zn, in space group Cm, lies 24 meV per atom below the crystal."]}, "run_times": {"this_property": ["r²SCAN single point with band energies, 20 runs (12 atoms, 189 k-points): from 15 s (bands at 60 k-points) to 84 s (bands at 926 k-points) on 16 vCPUs (Intel Xeon), summing to 17 min.", "BoltzTraP2, band interpolation and Boltzmann transport, 5 runs (12 atoms): from 7 s (6 bands, 60 irreducible k-points) to 45 s (7 bands, 2,526 irreducible k-points) on 4 vCPUs (Intel Xeon), summing to 91 s.", "BoltzTraP2, band interpolation and Boltzmann transport (12 atoms, 7 bands, 7,406 irreducible k-points): 4.1 min on 32 vCPUs (AMD EPYC).", "Together these used 6.7 vCPU-hours."]}}